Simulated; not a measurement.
{"formula": "BaCaCuO3", "space_group": "C2/m", "property": "relaxed structure and formation energy", "method": {"name": "r²SCAN", "program": "dft", "known_error": "On oxides and halides in our tests, it missed measured formation enthalpies by 0.07 eV per atom and volumes by 1% on average. Its competing phases and elements may have used any of our builds. Put on one zero, their energies agreed within 0.13 meV per atom in nine of ten, but about one magnetic run in fifty ended in another state."}, "notes": ["A learned potential took the relaxation's first steps, and DFT finished it. No distortion of lower symmetry was looked for, except any that an order of spins or orbitals brings, so the crystal may be unstable against one.", "The hull is built from a list of measured and predicted phases of these elements, in the same method. Most of those were relaxed by a learned potential and then loosely by DFT, which in a few left the potential's cell as it was.", "In our tests the cohesive energies of 22 transition metals missed by 0.4 eV per atom on average, and a compound carries its elements' errors in proportion.", "A label such as O1 counts that element's sites, in the structure's order.", "The formation energy is relative to bcc Ba, fcc Ca, fcc Cu and O₂ molecules.", "Our list of phases has no other structure of this formula, so none was compared.", "Its gap is called direct or indirect in the zone of the magnetic cell, which is twice as large as the crystal's primitive cell and folds its bands.", "r²SCAN can choose the wrong magnetic order, or give one to a crystal that really has none."], "caution": "Some of these results are doubtful; see the notes after them.", "values": {"formation_energy_eV_per_atom": -2.276, "energy_above_hull_meV_per_atom": 39, "cohesive_energy_eV_per_atom": 5.03, "band_gap_eV": 1.09, "gap_is_direct": false, "least_direct_gap_eV": 1.12, "density_g_per_cm3": 5.48, "volume_Å3_per_atom": 14.59, "magnetic_order": "antiferromagnetic", "kind_of_order_is_decided_in_this_method": true, "net_moment_μB_per_formula_unit": 0.0, "dimensions_of_bonding": 3, "is_polar": false, "nearest_neighbours_Å": {"Cu–O": 1.93, "Ca–O": 2.38, "Ba–O": 2.55}, "neighbours": {"Ba": "7 O at 2.55 to 2.81 Å", "Ca": "7 O at 2.38 to 2.54 Å", "Cu": "4 O (1 at 1.93, 2 at 1.95 and 1 at 1.96 Å) [CuO₄ square]", "O1": "2 Cu at 1.95 Å (179° apart), 2 Ca at 2.38 and 2.44 Å and 2 Ba at 2.68 and 2.77 Å", "O2": "1 Cu at 1.96 Å, 3 Ca (1 at 2.42 and 2 at 2.52 Å) and 2 Ba at 2.74 Å", "O3": "1 Cu at 1.93 Å, 2 Ca at 2.54 Å and 3 Ba (1 at 2.55 and 2 at 2.81 Å)"}, "shortest_distances_of_other_pairs_Å": {"Cu–Cu": 3.07, "Ca–Cu": 3.08, "Ba–Cu": 3.31, "Ba–Ca": 3.5, "Ca–Ca": 3.62, "Ba–Ba": 3.63}, "lowest_mixture_of_other_formulas": [{"formula": "BaCuO2", "space_group": "Cmcm", "share_of_atoms": 0.667, "formation_energy_eV_per_atom": -1.864, "structure_is_from": "the Materials Project"}, {"formula": "CaO", "space_group": "Fm-3m", "share_of_atoms": 0.333, "formation_energy_eV_per_atom": -3.219, "structure_is_from": "the Materials Project"}], "energy_above_that_mixture_meV_per_atom": 39}, "structure": {"cell": {"a": 12.998, "b": 3.91, "c": 7.148, "beta": 105.47}, "sites": [["Ba", "4i", 0.1447, 0, 0.0771], ["Ca", "4i", 0.1484, 0, 0.5685], ["Cu", "4i", 0.498, 0, 0.7137], ["O", "4i", 0.001, 0, 0.2859], ["O", "4i", 0.3418, 0, 0.6483], ["O", "4i", 0.3481, 0, 0.2024]], "relaxed_in": "r²SCAN", "before_relaxation": {"source": "a calculated one from the Alexandria database", "space_group": "C2/m", "cell": {"a": 13.099, "b": 3.978, "c": 7.228, "beta": 105.66}, "sites": [["Ba", "4i", 0.1449, 0, 0.0777], ["Ca", "4i", 0.1473, 0, 0.5681], ["Cu", "4i", 0.4977, 0, 0.7152], ["O", "4i", 0.0009, 0, 0.285], ["O", "4i", 0.3416, 0, 0.6478], ["O", "4i", 0.3487, 0, 0.201]]}}, "notes_on_the_results": {"notes": ["Through its 7 O, Ba shares faces with 2 Ca, edges with 5 Ba, 2 Ca and 4 Cu, and corners with 6 Ca and 1 Cu. Through its 7 O, Ca shares faces with 2 Ba, edges with 2 Ba, 5 Ca and 4 Cu, and corners with 6 Ba and 1 Cu. Through its 4 O, Cu shares edges with 4 Ba and 4 Ca, and corners with 1 Ba, 1 Ca and 2 Cu (Cu–O–Cu 179°).", "Without a U, the gap in r²SCAN of a compound with moments on an open d shell can be several times too narrow."]}, "run_times": {"relaxation_and_ground_state": ["The learned potential PET-MAD, first guess at the structure, which DFT may not use (12 atoms): 10 s on 4 vCPUs (Intel Xeon).", "r²SCAN single point, 5 runs (12 atoms): from 12 s (160 k-points, light settings) to 21 s (72 k-points, spin-polarised) on 4 vCPUs (AMD EPYC), summing to 84 s.", "r²SCAN single point, 14 runs: from 12 s (12 atoms, 160 k-points, spin-polarised, light settings) to 44 s (24 atoms, 120 k-points, spin-polarised) on 16 vCPUs (AMD EPYC), summing to 4.5 min.", "r²SCAN relaxation, 4 runs (5 steps): from 12 s (12 atoms, 240 k-points) to 25 s (12 atoms, 240 k-points, spin-polarised) on 16 vCPUs (AMD EPYC), summing to 73 s.", "r²SCAN single point with band energies, 3 runs (24 atoms, 120 k-points, spin-polarised): from 38 s (bands at 30 k-points) to 55 s (bands at 61 k-points) on 16 vCPUs (AMD EPYC), summing to 2.4 min.", "Together these used 2.3 vCPU-hours."]}}